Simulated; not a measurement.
{"formula": "Rb2MnS2", "space_group": "Ibam", "property": "lattice thermal conductivity", "of": {"temperature_K": 600}, "method": {"name": "the phonons' Boltzmann equation with three-phonon, four-phonon and isotope scattering but none by spins, and wave-like tunnelling between branches, on forces from r²SCAN+rVV10", "program": "The DFT code, phono3py 4.13 and FourPhonon 1.3, with our own scripts for the force constants", "known_error": "In our tests near 300 K, some in PBEsol, crystals that were too anharmonic for this method or had imaginary modes came out at 0.3 to 4 times the measured value."}, "notes": ["The forces are those of the antiferromagnetic state that was calculated, at 0 K. Heat that the spins carry is left out, and so is their scattering of phonons. That scattering would lower the lattice's part, above all where the spins are disordered. In our test at 300 K, MnF₂, MnO and MnTe, and NiO and Fe₂O₃ with a U, came out at 0.7 to 1.4 times their measured conductivities, but Cr₂O₃ at 3.4 times.", "Wavevectors q are in the reciprocal axes of the conventional cell. After ≡ comes the shortest equivalent one.", "The remaining notes are on the crystal's structure and ground state.", "Without a U, the gap in r²SCAN+rVV10 of a compound with moments on an open d shell can be several times too narrow.", "r²SCAN+rVV10 can choose the wrong magnetic order, or give one to a crystal that really has none."], "caution": "Some of these results are doubtful; see the notes after them.", "values": {"conductivity_W_per_m_K": null}, "structure": {"cell": {"a": 7.072, "b": 13.127, "c": 6.184}, "sites": [["Rb", "8j", 0.1561, 0.3516, 0], ["Mn", "4a", 0, 0, 0.25], ["S", "8j", 0.1856, 0.0997, 0]], "relaxed_in": "r²SCAN+rVV10", "starting_structure": "a measured one from the Crystallography Open Database"}, "ground_state": {"method": "r²SCAN+rVV10", "program": "dft", "energy_above_hull_meV_per_atom": 0, "magnetic_order": "antiferromagnetic"}, "notes_on_the_results": {"notes": ["The conductivity isn't settled, since in displacements as large as thermal motion's at 600 K the cubic forces are 34.7% of the harmonic ones, and we trust force constants of the lattice at rest only up to 30%. Its phonons' widths are on average 7.6% of their frequencies. The fitted force constants give no imaginary phonon.", "The solution itself came to 0.75 W/(m K), as a mean over directions. That and the figures below may be far off, and count as no values. In our tests, crystals that were too anharmonic mostly came out at 0.4 to 0.9 times their measured conductivities, but CuI at 4 times. The force constants were fitted to the forces in 128 randomly displaced supercells, with Born charges found by perturbation theory with PBEsol+U, on the crystal as relaxed in that, with a U of 3.9 eV on Mn.", "By direction, the solution came to 0.65 W/(m K) along a, 0.45 along b and 1.15 along c.", "The heat capacity is 1.42 MJ/(m³ K). In displacements as large as classical thermal motion's, the cubic forces are 35% of the harmonic ones. The strongest bonds set that figure, which says little of a loosely held atom. Over all the modes, most of which carry little heat, the phonons' widths are on average 7.6% of their frequencies. Four-phonon collisions make 20% of the scattering of those that carry the heat.", "Half of the heat is carried by phonons below 32 cm⁻¹, and nine tenths below 121, in a spectrum that reaches 317 and whose widest gap runs from 171 to 245. Half is carried by free paths of over 7.9 nm, in modes that hold 1.3% of the heat capacity. Half is carried by phonons that are faster than 1.8 km/s, and half by those that live longer than 3.4 ps. These medians follow whichever modes still carry the heat, so more scattering can raise them. Those figures are of the mean over directions. In the worst one, half of the heat is carried by modes that hold 0.29% of the heat capacity, and the carriers' velocities have a median component that way of 1.2 km/s, and their lifetimes a median of 5.5 ps. In the best, those are 1.2%, 1.6 km/s and 2.7 ps.", "By frequency, in steps of 20 cm⁻¹ from zero, the shares of the heat are 21, 39, 17, 7, 4, 2, 3, 3 and 1%, with 4% above 180. By branch, counted from the lowest at each wavevector, the first 6 carry 26, 26, 23, 2, 1 and 1%, and the other 24 together 21%.", "These are the 8 modes with the largest shares of the heat on this mesh of 990 wavevectors, each with its number of equivalent wavevectors, its frequency, speed and lifetime, and their joint share: branch 3 at q = (1/9, 1/5, 1/11), ×8, 30 cm⁻¹, 3.4 km/s, 6.9 ps, 2.2%; branch 3 at q = (0, 0, 1/11), ×2, 21 cm⁻¹, 4.2 km/s, 14 ps, 2.1%; branch 3 at q = (0, 1/5, 1/11), ×4, 23 cm⁻¹, 3.3 km/s, 12 ps, 2.1%; branch 3 at q = (1/9, 0, 1/11), ×4, 27 cm⁻¹, 3.8 km/s, 7.9 ps, 1.8%; branch 3 at q = (1/9, 0, 0), ×2, 18 cm⁻¹, 3.4 km/s, 14 ps, 1.6%; branch 1 at q = (1/9, 1/5, 0), ×4, 12 cm⁻¹, 1.9 km/s, 26 ps, 1.5%; branch 3 at q = (0, 1/5, 0), ×2, 20 cm⁻¹, 3.8 km/s, 11 ps, 1.4%; branch 2 at q = (0, 0, 1/11), ×2, 10 cm⁻¹, 2.1 km/s, 36 ps, 1.3%. The modes nearest Γ also stand for the longer waves that the mesh misses, so their shares, and those of the lowest frequencies, depend on the mesh. The four-phonon rates are sampled at random, so the lifetime and share of a mode that is scattered mostly that way can be far off.", "It would be 23% higher without four-phonon scattering, the same with one isotope of each element, and 1% lower by relaxation times, which treat every collision as resisting the flow. Tunnelling between modes gives 21% of it, or 0.16 W/(m K), which is left out of the shares of the heat above. Our own correction for the longest sound waves, which phono3py's mesh samples poorly, gives 8% of the conductivity. In grains of 100 nm, whose walls scatter every phonon, it is 0.67 W/(m K), or 89% as much. That includes 0.16 W/(m K) of tunnelling, which was calculated again with the walls' scattering added to the modes' widths. Of the heat in those grains, tunnelling aside, half is carried below 37 cm⁻¹ and nine tenths below 129, and the lowest three branches carry 71%. With tunnelling, the conductivity within such a grain is 0.57 W/(m K) along a, 0.40 along b and 1.03 along c. Tunnelling isn't calculated again for the mean values without four-phonon scattering and with one isotope of each element, but is held at 0.16 W/(m K).", "By the fitted force constants, the lowest optical mode at Γ is 63 cm⁻¹, moving the atoms mostly along b, with 90% of its kinetic energy on Rb; and the lowest mode of the waves that double the cell, at the zone-boundary point q = (0, 0, 1) ≡ (0, 1, 0), is 18 cm⁻¹, moving the atoms mostly along c, with 55% of its kinetic energy on Rb, 24% on S and 21% on Mn. Under 40 cm⁻¹ the fit can be off by tens of cm⁻¹, and can hide a weak instability. A mode can be low because its atoms are heavy, so these shares needn't show which atom is held most loosely.", "At 600 K its phonons are strongly damped. Heat then also shifts their frequencies, which is left out, and can change the value by a third or more.", "A separate calculation of its harmonic spectrum, by frozen waves, found no imaginary mode at its own wavevectors."]}, "run_times": {"this_property": ["Drawing of randomly displaced supercells: 1 s on 4 vCPUs (AMD EPYC).", "r²SCAN+rVV10 single point, 132 runs (spin-polarised): from 10 s (30 atoms, 6 k-points) to 40 s (50 atoms, 12 k-points) on 16 vCPUs (AMD EPYC), summing to 42 min.", "PBEsol+U single point, 2 runs (10 atoms, spin-polarised): 10 s (32 k-points) and 20 s (128 k-points) on 4 vCPUs (AMD EPYC).", "PBEsol+U relaxation (10 atoms, 32 k-points, spin-polarised, 5 steps): 19 s on 4 vCPUs (AMD EPYC).", "PBEsol+U single point with band energies (10 atoms, 128 k-points, bands at 61 k-points, spin-polarised): 16 s on 16 vCPUs (AMD EPYC).", "PBEsol+U single point with band energies (10 atoms, 128 k-points, bands at 11 k-points, spin-polarised): 23 s on 4 vCPUs (AMD EPYC).", "PBEsol+U DFPT permittivity and Born charges with their ground state (10 atoms, 48 k-points, further k-points of its own for the field's response, spin-polarised): 28 s on 16 vCPUs (AMD EPYC).", "phono3py and FourPhonon, phonon Boltzmann transport with three-phonon scattering and randomly sampled four-phonon processes, after a fit of force constants to given forces (10 atoms, 990 three-phonon q-points): 3.0 min on 16 vCPUs (Intel Xeon).", "Together these used 12 vCPU-hours."]}}